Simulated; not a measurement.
{"formula": "Nb2P4O15", "space_group": "P2_1", "property": "Bader charges", "method": {"name": "r²SCAN, with Bader's analysis of the density", "program": "our DFT code", "known_error": "In our tests on over 100 crystals, our DFT code's and VASP's mean charges of an element differed by 0.01 e in the median, and by about 0.3 e at most, in perchlorates, where our DFT code's match a calculation with all the electrons."}, "notes": ["Sites are numbered by element in the order of the structure's list, and are given only where an element's atoms differ by 0.05 e or more.", "A Bader charge is not an oxidation state: in a salt it's usually smaller, and in an alloy it also counts how the atoms share the space.", "Our own script averages the atoms' charges, and gives any maximum of the density on a bond between two like atoms of a non-metal or metalloid to those atoms.", "The remaining notes are on the crystal's structure and ground state.", "In a wide-gap oxide of Ti, V, Nb, Ta, Mo or W, the gap in r²SCAN is typically 0 to 15% below the measured edge of absorption, by our tests."], "structure": {"cell": {"a": 8.435, "b": 6.649, "c": 10.951, "beta": 105.79}, "sites": [["Nb", "2a", 0.1961, 0, 0.4017], ["Nb", "2a", 0.2158, 0.9766, 0.8975], ["P", "2a", 0.1732, 0.6731, 0.1432], ["P", "2a", 0.1901, 0.2971, 0.6577], ["P", "2a", 0.413, 0.6149, 0.6113], ["P", "2a", 0.4163, 0.3512, 0.1456], ["O", "2a", 0.0153, 0.5566, 0.094], ["O", "2a", 0.0355, 0.4152, 0.5983], ["O", "2a", 0.1606, 0.2149, 0.3159], ["O", "2a", 0.1707, 0.809, 0.7769], ["O", "2a", 0.1735, 0.809, 0.2534], ["O", "2a", 0.1993, 0.2271, 0.7909], ["O", "2a", 0.2193, 0.1273, 0.5739], ["O", "2a", 0.2218, 0.7826, 0.0376], ["O", "2a", 0.2815, 0.7108, 0.5113], ["O", "2a", 0.3089, 0.1986, 0.0661], ["O", "2a", 0.319, 0.5193, 0.1975], ["O", "2a", 0.3451, 0.4425, 0.6823], ["O", "2a", 0.4463, 0.0215, 0.4294], ["O", "2a", 0.464, 0.957, 0.9143], ["O", "2a", 0.4818, 0.7692, 0.7213]], "relaxed_in": "r²SCAN", "starting_structure": "a calculated one from the Materials Project"}, "values": {"mean_charges_e": {"Nb": 2.89, "P": 3.92, "O": -1.43}, "charges_of_unlike_sites_e": {"O1": -1.49, "O2": -1.48, "O3": -0.86, "O4": -0.86, "O5": -1.49, "O6": -1.48, "O7": -1.48, "O8": -1.48, "O9": -1.53, "O10": -1.53, "O11": -1.6, "O12": -1.6, "O13": -1.49, "O14": -1.48, "O15": -1.62}, "mean_basin_volumes_Å3": {"Nb": 9.5, "P": 2.8, "O": 16.8}}, "ground_state": {"method": "r²SCAN", "program": "our DFT code", "energy_above_hull_meV_per_atom": 15, "magnetic_order": "none"}, "notes_on_the_results": {"notes": ["The basins leave out 4% of the cell, where the density is under 0.001 electrons per bohr³.", "The remaining notes are on the crystal's structure and ground state.", "The crystal's relaxation began in space group P1 with 42 atoms in the primitive cell, and ended within 0.03 Å of the higher symmetry of space group P2_1."]}, "run_times": {"this_property": ["Our DFT code, r²SCAN single point with Bader charges (42 atoms, 72 k-points): 64 s on 16 vCPUs (AMD EPYC)."]}}